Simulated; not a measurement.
{"formula": "TiSeO3F2", "space_group": "P2_1/c", "property": "relaxed structure and formation energy", "method": {"name": "r²SCAN+rVV10", "program": "dft", "known_error": "On crystals of molecules or chains in our tests, it missed measured formation enthalpies by 0.07 eV per atom and volumes by 3% on average. Its competing phases and elements may have used any of our builds. Put on one zero, their energies agreed within 0.13 meV per atom in nine of ten, but about one magnetic run in fifty ended in another state."}, "notes": ["The hull is built from a list of measured and predicted phases of these elements, in the same method. Most of those were relaxed by a learned potential and then loosely by DFT, which in a few left the potential's cell as it was.", "In our tests the cohesive energies of 22 transition metals missed by 0.4 eV per atom on average, and a compound carries its elements' errors in proportion.", "A label such as Ti1 counts that element's sites, in the structure's order.", "Our list of phases has no other structure of this formula, so none was compared.", "In a wide-gap oxide of Ti, V, Nb, Ta, Mo or W, the gap in r²SCAN+rVV10 is typically 0 to 15% below the measured edge of absorption, by our tests."], "structure": {"cell": {"a": 6.524, "b": 7.309, "c": 17.319, "beta": 112.12}, "sites": [["Ti", "4e", 0.1171, 0.1015, 0.372], ["Ti", "4e", 0.1216, 0.5792, 0.3723], ["Se", "4e", 0.3387, 0.1592, 0.642], ["Se", "4e", 0.4448, 0.6614, 0.6433], ["O", "4e", 0.052, 0.1589, 0.8732], ["O", "4e", 0.1656, 0.1622, 0.1292], ["O", "4e", 0.1828, 0.5209, 0.1466], ["O", "4e", 0.394, 0.52, 0.3547], ["O", "4e", 0.4074, 0.1585, 0.3678], ["O", "4e", 0.4772, 0.6793, 0.7511], ["F", "4e", 0.0168, 0.0972, 0.2494], ["F", "4e", 0.1953, 0.6586, 0.8603], ["F", "4e", 0.2175, 0.0629, 0.4828], ["F", "4e", 0.2649, 0.6093, 0.4833]], "relaxed_in": "r²SCAN+rVV10", "before_relaxation": {"source": "a guess, made by putting other elements into another crystal's structure, and relaxing or resizing it with learned potentials", "space_group": "P2_1/c", "cell": {"a": 6.625, "b": 7.364, "c": 17.705, "beta": 111.83}, "sites": [["Ti", "4e", 0.114, 0.1254, 0.3699], ["Ti", "4e", 0.1152, 0.6007, 0.3698], ["Se", "4e", 0.3366, 0.1367, 0.6445], ["Se", "4e", 0.4544, 0.6381, 0.6446], ["O", "4e", 0.047, 0.1365, 0.8692], ["O", "4e", 0.1721, 0.1837, 0.1357], ["O", "4e", 0.1802, 0.5438, 0.1437], ["O", "4e", 0.3931, 0.5435, 0.3574], ["O", "4e", 0.3977, 0.1814, 0.3631], ["O", "4e", 0.4838, 0.6475, 0.7501], ["F", "4e", 0.0063, 0.1163, 0.2497], ["F", "4e", 0.1854, 0.6361, 0.859], ["F", "4e", 0.2205, 0.0932, 0.4781], ["F", "4e", 0.244, 0.6295, 0.4781]]}}, "values": {"formation_energy_eV_per_atom": -2.39, "energy_above_hull_meV_per_atom": 0, "cohesive_energy_eV_per_atom": 4.95, "band_gap_eV": 3.37, "gap_is_direct": false, "least_direct_gap_eV": 3.39, "density_g_per_cm3": 3.7, "volume_Å3_per_atom": 13.66, "magnetic_order": "none", "dimensions_of_bonding": 1, "is_polar": false, "nearest_neighbours_Å": {"Se–O": 1.68, "Ti–F": 1.8, "Ti–O": 1.8}, "neighbours": {"Ti1 and Ti2": "3 F at 1.80 to 2.01 Å and 3 O at 1.80 to 1.97 Å", "Se1 and Se2": "3 O at 1.68 to 1.80 Å [SeO₃ trigonal pyramid]", "O1": "2 Ti at 1.80 Å (151° apart)", "O2, O3, O4 and O5": "1 Se at 1.68 to 1.69 Å and 1 Ti at 1.95 to 1.97 Å (Se–O–Ti 140 to 146°)", "O6": "2 Se at 1.79 and 1.80 Å (147° apart)", "F1": "2 Ti at 1.96 and 1.97 Å (172° apart)", "F2": "2 Ti at 2.00 and 2.01 Å (145° apart)", "F3 and F4": "1 Ti at 1.80 to 1.81 Å"}, "shortest_distances_of_other_pairs_Å": {"Ti–Ti": 3.49}, "lowest_mixture_of_other_formulas": [{"formula": "Ti(SeO3)2", "space_group": "P2_1/c", "share_of_atoms": 0.643, "formation_energy_eV_per_atom": -1.678, "structure_is_from": "the Materials Project"}, {"formula": "TiF4", "space_group": "P-42_1m", "share_of_atoms": 0.357, "formation_energy_eV_per_atom": -3.656, "structure_is_from": "our own calculations"}], "energy_above_that_mixture_meV_per_atom": -6}, "notes_on_the_results": {"notes": ["DFT reaches this structure both by itself and after a learned potential has taken the relaxation's first steps. No distortion of lower symmetry was looked for, except any that an order of spins or orbitals brings, so the crystal may be unstable against one.", "Through its 3 O and 3 F, each Ti shares corners with 3 Ti (Ti–O/F–Ti 145 to 172°) and 2 Se. Through its 3 O, each Se shares corners with 2 Ti and 1 Se (Se–O–Se 147°).", "The strongest bonds, judged by their lengths, form chains, and the shortest contact between those is Se–F at 2.60 Å.", "The formation energy is relative to ω-Ti (lower in r²SCAN+rVV10 than its usual form), trigonal Se, O₂ molecules and F₂ molecules.", "The relaxed crystal is itself among the listed phases, one built by analogy with a form of TiTeO₃F₂.", "No moments survive from a start with parallel spins.", "The band gap is indirect, from a point near k = (0.39, 0, −0.44) to Γ. The least direct gap lies at a point near k = (0.42, 0, −0.33). Here k is in the reciprocal axes of the conventional cell."]}, "run_times": {"relaxation_and_ground_state": ["The learned potential PET-MAD, first guess at the structure, which DFT may not use (56 atoms): 30 s on 4 vCPUs (Intel Xeon).", "r²SCAN+rVV10 single point, 2 runs (56 atoms, spin-polarised): 8 s (12 k-points) and 15 s (18 k-points) on 16 vCPUs (AMD EPYC).", "r²SCAN+rVV10 relaxation, 4 runs (56 atoms): from 11 s (8 k-points, 4 steps) to 32 s (18 k-points, 10 steps) on 16 vCPUs (AMD EPYC), summing to 85 s.", "r²SCAN+rVV10 single point with band energies, 2 runs (56 atoms, 18 k-points): 24 s (bands at 57 k-points) and 25 s (bands at 38 k-points) on 16 vCPUs (AMD EPYC).", "Together these used 44 vCPU-minutes."]}}